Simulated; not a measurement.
{"formula": "YGa3", "space_group": "P6_3/mmc", "property": "plasma frequency and Fermi velocity", "method": {"name": "r²SCAN", "program": "The DFT code and BoltzTraP2 26.3.1", "known_error": "In our tests on 28 metals, its plasma frequencies missed the measured ones by 13% in the median and were mostly too high, most of all in the magnets Fe and FeSn, at 1.7 and 2.6 times the measured."}, "notes": ["BoltzTraP2 interpolated the bands from 720 irreducible k-points. The sums over the Fermi surface are at 300 K, without spin–orbit coupling. The plasma frequency is Drude's, unscreened. All electrons are taken to have one mean free path λ, which isn't calculated. Correlations that make electrons heavier are left out."], "structure": {"cell": {"a": 6.282, "c": 4.488}, "sites": [["Y", "2c", "1/3", "2/3", 0.25], ["Ga", "6h", 0.8553, 0.7106, 0.25]], "relaxed_in": "r²SCAN", "starting_structure": "a calculated one from the Materials Project"}, "values": {"plasma_frequency_eV": 4.59, "rms_fermi_velocity_1e5_m_per_s": 7.93, "resistivity_times_mean_free_path_1e-16_ohm_m2": 19.5, "lowest_plasma_frequency_eV": 3.54, "highest_plasma_frequency_eV": 6.19, "resistivity_times_mean_free_path_along_best_axis_1e-16_ohm_m2": 11.1, "resistivity_times_mean_free_path_along_worst_axis_1e-16_ohm_m2": 31.3}, "ground_state": {"method": "r²SCAN", "program": "dft", "energy_above_hull_meV_per_atom": 8, "magnetic_order": "none"}, "notes_on_the_results": {"notes": ["The plasma frequency is 3.54 eV in the ab plane and 6.19 along c, with a root mean square of 4.59. On their own k-mesh, these sums have 0.25 states per eV and atom at the Fermi level.", "The resistivity times λ is 31.3 × 10⁻¹⁶ Ω m² in the ab plane and 11.1 along c, with a harmonic mean of 19.5."]}, "run_times": {"this_property": ["r²SCAN single point with band energies, 2 runs (8 atoms, 441 k-points): 14 s (bands at 60 k-points) and 19 s (bands at 128 k-points) on 4 vCPUs (Intel Xeon).", "r²SCAN single point with band energies, 5 runs (8 atoms, 441 k-points): from 9 s (bands at 297 k-points) to 37 s (bands at 320 k-points) on 16 vCPUs (Intel Xeon), summing to 99 s.", "BoltzTraP2, band interpolation and Boltzmann transport, 4 runs (8 atoms, 4 bands): from 7 s (128 irreducible k-points) to 9 s (720 irreducible k-points) on 4 vCPUs (AMD EPYC), summing to 32 s.", "Together these used 31 vCPU-minutes."]}}